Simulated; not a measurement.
{"film": "amorphous In–Zn oxide (In:Zn = 1:5)", "defect": "an oxygen vacancy", "method": "Plane-wave PAW DFT in VASP 6.6.1, with the potentials In_d, Ga_d_GW, Zn, O and H, at 450 eV, in a periodic amorphous cell of about 72 metal atoms, made self-consistent at the one k-point (¼, ¼, ¼). Each run begins with a rough one in PBEsol, which in a charged cell gives a BRMIX warning, as it starts from neutral atoms. Every run is a single point at a structure that r²SCAN relaxed in our DFT code, in a cell that a learned potential had quenched. A defect's structure is a minimum from a search about one site. It needn't be the lowest there, nor its charge the stable one. The cell has one defect for about 100 O, and a uniform background cancels any charge. Its O are matched to the perfect film's by the least movement, which also names any vacant site, and a distance from the defect is from the nearest of that site and its H. r²SCAN and LAK are meta-GGAs, and HSE06 is a screened hybrid. A quadrupole coupling, as NMR sees it, is C_Q = eQV_zz/h, where V_zz is the largest principal value in size of the electric field gradient at the nucleus, with the atoms at rest and no spin. η is that tensor's asymmetry, from 0 to 1, and near 1 the sign of C_Q means little. Q is 2.85783 for ²H, −25.58 for ¹⁷O, 772 for ¹¹⁵In, 107 for ⁷¹Ga and 122 for ⁶⁷Zn, in mb (Pyykkö, Mol. Phys. 116, 1328, 2018), the last good to 8%. The cores are frozen, so their polarisation is left out. The atoms described are any H, any hydroxyl's O, the nearest metal to any H on metal and, where electrons are trapped, the nearby metal or pair of metals whose spheres gain most s electrons in r²SCAN. Beside an H, those must also match the metals that hold the electrons in our DFT code. If that leaves no O or no metal, the most changed one is added, which is that within 4 Å whose 1s level the defect moves most, up or down. In, Ga and Zn count as bonded to O within 2.65, 2.35 and 2.5 Å, and to H within 2.45, 2.2 and 2.25, and H to O within 1.3.", "film's_making": "The film is modelled by 6 cubic, periodic and stoichiometric cells of 150 atoms, with no surface and no hydrogen of their own. A learned potential cooled each from a melt, at 30 K/ps from 1,900 to 700 K, at no pressure. Most compositions were cooled more slowly, but those like this one then tend to crystallise. 2 more of this film's cells were dropped for beginning to crystallise. r²SCAN relaxed the cells to zero pressure, though a cube keeps a shear stress of about 1 GPa, and aged them: it put a vacancy (neutral, and +2) or a proton at each O, or a hydride beside each metal atom, relaxed, undid that and relaxed again, and kept any form that was over 0.04 eV lower with no O–O or metal–metal bond. A wider search can still find lower ones. A sputtered or ALD film isn't made so, and its structure may differ.", "known_errors": "Against PySCF's r²SCAN with all electrons in 11 small molecules, the gradients at In, Ga and Zn were on average 10 to 12% too small with the usual potentials, and 2 to 4% with semicore ones, which free the next s and p shells. With either they were about 4% too small at O, and 3% too large at H. In four cells of amorphous InGaZnO₄, semicore potentials raised In's by 10%, Ga's by 9% and Zn's by 4%. No value here is corrected for that. In five defects' cells with the usual potentials, a cutoff of 600 eV or four k-points moved an element's in r²SCAN by under 1% on average. No larger cell was tried, and no second code has repeated a film.", "lab_check": "Against seven measured couplings of Zn, Ga and O in crystalline oxides and hydroxides, r²SCAN's median miss was 20%, which misses our bar of 15%, LAK's 20% and HSE06's 18%. r²SCAN's were 20 to 26% too small at three Ga, 43% at the one Zn, and up to 17% too large at three O. With semicore potentials, which we tried afterwards, its median miss was 18%. We found none at In or H, or in a film.", "series": "Quadrupole couplings: oxygen vacancies in amorphous In–Zn oxide (In:Zn = 1:5)", "cell": {"name": "cell 3, site 88, from a later search", "atoms_with_no_defect": "In12 Zn60 O78", "side_Å": 12.24, "film's_density_g/cm³": 5.92}, "charge": "+2", "metals_about_the_vacant_site_in_the_perfect_film": "Zn4", "atoms_within_4_Å_of_the_defect_or_described_below,_by_their_numbers_in_this_cell,_xyz_in_Å": "the vacant site: 0.00 0.00 0.00; Zn 55: -1.52 1.05 0.16; O 126: 0.23 2.01 -0.02; Zn 24: 0.32 -1.99 -0.23; Zn 38: 1.85 0.92 0.50; O 119: 1.85 -1.06 0.26; O 125: -1.67 0.20 2.06; O 85: -2.13 0.27 -1.63; O 124: 0.39 -1.65 -2.24; Zn 43: -0.61 -0.08 -2.81; O 92: -1.51 -2.66 -0.55; Zn 59: -0.68 -1.21 3.02; O 96: 0.67 1.42 -3.04; Zn 21: -2.95 -1.42 -1.01; Zn 13: 0.20 2.95 -1.90; O 123: 3.28 0.99 -0.87; Zn 63: 0.51 3.21 1.51; O 129: 1.05 -1.93 2.92; O 76: 2.92 0.66 2.22; Zn 58: 2.53 0.99 -2.62; O 112: -3.13 2.12 0.56; Zn 42: -3.14 -1.17 1.93; In 9: 2.94 -1.50 2.10; Zn 52: 3.72 -1.07 -0.83", "nuclei": [{"nucleus": "¹⁷O of atom 126", "is": "the most changed O within 4 Å", "neighbours_(and_how_many_O_each_metal_has)": "Zn at 1.97 Å (4 O), Zn at 2.01 Å (4 O), Zn at 2.01 Å (4 O), Zn at 2.10 Å (4 O)", "from_the_defect_Å": 2.02, "in_the_perfect_film": "Zn at 1.88 Å (4 O), Zn at 1.98 Å (4 O), Zn at 2.12 Å (4 O), In at 2.30 Å (6 O)", "moved_from_there_Å": 1.06, "in_the_perfect_film_in_r²SCAN": {"C_Q_MHz": 2.93, "η": 0.78}, "C_Q_MHz": {"r²SCAN": 1.84, "LAK": 1.82, "HSE06": 1.87}, "η": {"r²SCAN": 0.84, "LAK": 0.74, "HSE06": 0.89}}, {"nucleus": "⁶⁷Zn of atom 24", "is": "the most changed metal within 4 Å", "neighbours": "O at 1.85, 1.97, 2.05 and 2.29 Å; nearest metal Zn at 2.67 Å", "from_the_defect_Å": 2.03, "in_the_perfect_film": "O at 2.00, 2.03, 2.09, 2.11 and 2.17 Å; nearest metal Zn at 2.77 Å", "moved_from_there_Å": 0.09, "in_the_perfect_film_in_r²SCAN": {"C_Q_MHz": 18.6, "η": 0.67}, "C_Q_MHz": {"r²SCAN": 38.9, "LAK": 39.5, "HSE06": -40.3}, "η": {"r²SCAN": 0.96, "LAK": 0.95, "HSE06": 0.97}}], "other_atoms_within_4_Å": {"columns": "the atom (and its neighbours), its distance from the defect in Å, C_Q in MHz in the perfect film in r²SCAN, the same here in r²SCAN, LAK and HSE06, and η here in r²SCAN", "rows": ["Zn 55 (4 O) 1.86 39.1 14.8 15.2 15.0 0.61", "Zn 38 (4 O) 2.12 19.4 -9.7 -10.0 -10.2 0.72", "O 119 (InZn3, was InZn4) 2.14 -2.11 3.04 2.97 3.04 0.92", "O 125 (Zn4) 2.66 -3.23 -1.78 -1.61 -1.88 0.55", "O 85 (Zn4) 2.69 1.13 -1.83 -1.78 -1.85 0.89", "O 124 (Zn4) 2.81 2.67 2.56 2.47 2.64 0.73", "Zn 43 (4 O) 2.88 12.3 16.7 17.1 17.1 0.12", "O 92 (InZn3) 3.10 1.28 0.95 1.04 0.83 0.43", "Zn 59 (4 O) 3.32 -25.7 -26.4 -26.7 -27.7 0.86", "O 96 (InZn3) 3.42 -2.15 2.57 2.38 2.69 0.57", "Zn 21 (4 O) 3.42 19.3 12.3 12.5 12.5 0.13", "Zn 13 (4 O) 3.51 -17.3 13.9 14.1 14.3 0.48", "O 123 (Zn4) 3.53 2.25 -2.60 -2.50 -2.65 0.40", "Zn 63 (4 O) 3.58 -25.7 -18.7 -19.1 -19.5 0.67", "O 129 (In2Zn2) 3.66 -2.68 -2.26 -2.18 -2.31 0.39", "O 76 (InZn3) 3.72 1.66 1.25 1.26 1.19 0.70", "Zn 58 (4 O) 3.77 23.5 25.0 25.4 25.4 0.73", "O 112 (InZn3) 3.82 -2.26 2.76 2.60 2.89 0.61", "Zn 42 (4 O) 3.86 20.7 24.1 24.5 24.3 0.19", "In 9 (6 O) 3.91 98 100 100 -106 1.00", "Zn 52 (5 O) 3.96 -22.5 13.9 14.2 13.9 0.22"]}, "run_times": ["r²SCAN ground state, with core levels and field gradients, in VASP, 2 runs (149 to 150 atoms): 352 to 383 s each on 16 vCPUs (AMD EPYC).", "LAK ground state, with core levels and field gradients, in VASP (149 atoms): 352 s on 16 vCPUs (AMD EPYC).", "HSE06 ground state, with core levels and field gradients, in VASP (149 atoms): 2,248 s on 16 vCPUs (AMD EPYC)."]}